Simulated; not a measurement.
{"formula": "RaLaEuZnO5", "space_group": "Fmmm", "property": "magnetic ground state among collinear orders", "method": {"name": "r²SCAN", "program": "dft", "known_error": "On compounds whose moments are Eu's in our tests, it told rightly whether a magnet has a net moment or is an antiferromagnet in 40 of 65, gave a net moment to 25 of the 51 antiferromagnets, and gave moments to all 6 that have no magnetic order."}, "notes": ["The moments are spins alone, and a site's is that within a sphere whose radius is about 0.4 of its atom's shortest bond.", "A label such as O1 counts that element's sites, in the structure's order.", "The values with spin–orbit coupling rest on a further run, with no atom moved and the spins started along c. All the others leave it out.", "Nearly all the compounds of Ra from which the hull is built are copies of like elements' compounds, so a missing competing phase is likelier than usual.", "r²SCAN puts Eu's filled 4f levels too high, which narrows the gap of a compound of divalent Eu or closes it, and its volume can be 5% too small. It also binds trivalent Eu too weakly, by about 0.6 eV for each Eu atom beyond its usual error, in our test against measurement.", "Beside the open 4f shell of trivalent Ce, Eu or Yb, the gap in r²SCAN usually opens at the 4f levels, and was 4 to 8 times too narrow in our tests on five oxides."], "caution": "Some of these results are doubtful; see the notes after them.", "structure": {"cell": {"a": 9.596, "b": 9.753, "c": 11.641}, "sites": [["Ra", "8f", 0.25, 0.25, 0.25], ["La", "8h", 0, 0.1757, 0], ["Eu", "8g", 0.3247, 0, 0], ["Zn", "8i", 0, 0, 0.2493], ["O", "8e", 0.25, 0.25, 0], ["O", "16m", 0, 0.1395, 0.3693], ["O", "16n", 0.1466, 0, 0.1304]], "relaxed_in": "r²SCAN", "starting_structure": "a guess, made by putting other elements into another crystal's structure, with its cell estimated from like compounds, by learned potentials and a fit to DFT's volumes"}, "values": {"magnetic_order": "ferromagnetic", "kind_of_order_is_decided_in_this_method": false, "net_moment_μB_per_formula_unit": 6.0, "magnetisation_T": 0.51, "site_moments_μB": {"Eu": 6.0, "O1": -0.08, "O2": -0.03, "O3": -0.04}, "with_spin_orbit": {"sizes_of_spin_moments_μB": {"Eu": 5.97}, "net_spin_moment_μB_per_formula_unit": 5.97}, "without_it_on_the_same_k_points": {"sizes_of_spin_moments_μB": {"Eu": 6.0}, "net_spin_moment_μB_per_formula_unit": 6.0}, "list_of_orders_from_another_structure_or_filling": [{"order": "spins opposed in none of the Eu–Eu pairs at 3.37 Å, half at 5.07 Å and half at 6.01 Å", "energy_meV_per_magnetic_atom": -71}, {"order": "spins opposed in all of the Eu–Eu pairs at 3.37 Å, half at 5.07 Å and half at 6.01 Å", "energy_meV_per_magnetic_atom": -69}, {"order": "parallel spins", "energy_meV_per_magnetic_atom": 0}, {"order": "spins opposed in none of the Eu–Eu pairs at 3.37 Å, none at 5.07 Å and all at 6.01 Å", "energy_meV_per_magnetic_atom": 2.2}, {"order": "spins opposed in all of the Eu–Eu pairs at 3.37 Å, all at 5.07 Å and none at 6.01 Å", "energy_meV_per_magnetic_atom": 2.9}]}, "ground_state": {"method": "r²SCAN", "program": "dft", "energy_above_hull_meV_per_atom": 23}, "notes_on_the_results": {"notes": ["Opposed spins lay about as low or lower in the rougher runs, and that order may not have been relaxed in the structure by which parallel spins then gained, so the kind of order isn't decided.", "By their coarse meshes of k-points, the list's energies can be several meV off.", "Its Eu has a moment of about 6 μB, which marks it as trivalent, or nearly so. The real trivalent ion has no moment in its ground state, since its orbital moment, which is left out here, cancels its spin. r²SCAN also puts its one empty majority-spin 4f level at or just above the Fermi level, which closes any real gap or makes it far too narrow.", "The pairs that O bridges at over 140° are Eu–O–Eu at 5.08 Å (180°).", "This is the lowest state found from ten collinear starts. The list's distances and energies, per Eu, are from rougher runs with fewer k-points, on the structure to which parallel spins first relaxed. With the two compared states relaxed and with the full k-points, the best other state lies 1.6 meV per Eu higher. The list leaves out further states, from +3.7 up.", "Parallel spins gain 78 meV per Eu by a distortion that changes the crystal's symmetry, to which an opposed order led, and the comparison allows for that. Much of that gain may come from another filling of the f orbitals, and not from the atoms' moves.", "A distortion to a lower symmetry shifts atoms by up to 0.04 Å, which is averaged out in the structure that is given. Before that averaging, Eu has 8 O at 2.29 to 2.67 Å.", "The list is from before parallel spins gained 78 meV per Eu, so its differences hold much of that gain, and aren't couplings of the spins."]}}